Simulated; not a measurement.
{"formula": "Nb4Cr3Ru", "space_group": "Pmmm", "property": "relaxed structure and formation energy", "method": {"name": "r²SCAN", "program": "dft", "known_error": "On magnetic metals in our tests, it missed measured formation enthalpies by 0.08 eV per atom and volumes by 2% on average. Its competing phases and elements may have used any of our builds. Put on one zero, their energies agreed within 0.13 meV per atom in nine of ten, but about one magnetic run in fifty ended in another state."}, "notes": ["A learned potential took the relaxation's first steps, and DFT finished it. No distortion of lower symmetry was looked for, except any that an order of spins or orbitals brings, so the crystal may be unstable against one.", "The hull is built from a list of measured and predicted phases of these elements, in the same method. Most of those were relaxed by a learned potential and then loosely by DFT, which in a few left the potential's cell as it was.", "In our tests the cohesive energies of 22 transition metals missed by 0.4 eV per atom on average, and a compound carries its elements' errors in proportion.", "The states at the Fermi level are averaged over about 0.1 eV.", "A label such as Nb1 counts that element's sites, in the structure's order.", "The formation energy is relative to bcc Nb, antiferromagnetic bcc Cr and hcp Ru.", "Our list of phases has no other structure of this formula, so none was compared.", "r²SCAN puts the magnetic metals Cr, Fe and Co too low in energy beside many of their compounds, so one that has been made can seem unstable, most of all where that element is among its competing phases. In our tests, the formation energies of CoSb, Co₂P, Zr₂Co, HfCo₂, FeGe, FeSi and Cr₃Si lay about 0.1 to 0.2 eV per atom above measured ones, but those of Pt's alloys with Cr or Fe (CrPt₃, FePt, FePt₃ and Fe₃Pt) lay about as far below.", "r²SCAN can give a metal moments that are too large, or that the real one lacks, and can choose the wrong order."], "values": {"formation_energy_eV_per_atom": -0.003, "energy_above_hull_meV_per_atom": 126, "cohesive_energy_eV_per_atom": 5.31, "band_gap_eV": 0.0, "states_at_fermi_level_per_eV_per_atom": 0.56, "unenhanced_sommerfeld_coefficient_mJ_per_K2_per_mol_of_atoms": 1.32, "density_g_per_cm3": 8.65, "volume_Å3_per_atom": 15.09, "magnetic_order": "ferromagnetic", "kind_of_order_is_decided_in_this_method": true, "net_moment_μB_per_formula_unit": 1.51, "dimensions_of_bonding": 3, "is_polar": false, "nearest_neighbours_Å": {"Nb–Cr": 2.64, "Nb–Ru": 2.71}, "neighbours": {"Nb1": "8 Cr (4 at 2.69 and 4 at 2.71 Å) and 6 Nb (4 at 3.08 and 2 at 3.11 Å)", "Nb2": "4 Cr at 2.68 Å, 4 Ru at 2.71 Å and 6 Nb (2 at 3.11 and 4 at 3.15 Å)", "Nb3": "6 Cr (2 at 2.64 and 4 at 2.71 Å), 2 Ru at 2.73 Å and 6 Nb (2 at 3.08, 2 at 3.11 and 2 at 3.15 Å)", "Cr1": "8 Nb (4 at 2.64 and 4 at 2.71 Å) and 6 Cr (2 at 3.11 and 4 at 3.12 Å)", "Cr2": "8 Nb (2 at 2.68, 2 at 2.69 and 4 at 2.71 Å), 4 Cr (2 at 3.11 and 2 at 3.12 Å) and 2 Ru at 3.11 Å", "Ru": "8 Nb (4 at 2.71 and 4 at 2.73 Å), 2 Ru at 3.11 Å and 4 Cr at 3.11 Å"}, "lowest_mixture_of_other_formulas": [{"formula": "Nb3Ru", "space_group": "P4/mmm", "share_of_atoms": 0.375, "formation_energy_eV_per_atom": -0.247, "structure_is_from": "OQMD"}, {"formula": "Cr", "share_of_atoms": 0.375}, {"formula": "Nb7Ru", "space_group": "I4/mmm", "share_of_atoms": 0.25, "formation_energy_eV_per_atom": -0.143, "structure_is_from": "Alexandria"}], "energy_above_that_mixture_meV_per_atom": 126}, "structure": {"cell": {"a": 3.11, "b": 4.438, "c": 8.747}, "sites": [["Nb", "1a", 0, 0, 0], ["Nb", "1c", 0, 0, 0.5], ["Nb", "2r", 0, 0.5, 0.244], ["Cr", "1f", 0.5, 0.5, 0], ["Cr", "2s", 0.5, 0, 0.2503], ["Ru", "1h", 0.5, 0.5, 0.5]], "relaxed_in": "r²SCAN", "before_relaxation": {"source": "a guess, made by putting other elements into a known structure and scaling its cell", "space_group": "Pmmm", "cell": {"a": 3.1, "b": 4.407, "c": 8.8}, "sites": [["Nb", "1a", 0, 0, 0], ["Nb", "1c", 0, 0, 0.5], ["Nb", "2r", 0, 0.5, 0.2507], ["Cr", "1f", 0.5, 0.5, 0], ["Cr", "2s", 0.5, 0, 0.2536], ["Ru", "1h", 0.5, 0.5, 0.5]]}}, "run_times": {"relaxation_and_ground_state": ["The learned potential PET-OMat, first guess at the structure, which DFT may not use (8 atoms): 10 s on 4 vCPUs (AMD EPYC).", "r²SCAN single point, 5 runs (8 atoms, spin-polarised): from 26 s (80 k-points) to 41 s (240 k-points, light settings) on 4 vCPUs (AMD EPYC), summing to 2.9 min.", "r²SCAN single point, 7 runs (16 atoms, spin-polarised, light settings): from 30 s (128 k-points) to 76 s (144 k-points) on 16 vCPUs (AMD EPYC), summing to 6.2 min.", "r²SCAN relaxation, 7 runs (spin-polarised): from 11 s (8 atoms, 288 k-points, 5 steps) to 49 s (16 atoms, 352 k-points, 5 steps) on 16 vCPUs (AMD EPYC), summing to 3.3 min.", "r²SCAN single point, 8 runs (8 atoms, light settings): from 9 s (252 k-points) to 18 s (280 k-points, spin-polarised) on 4 vCPUs (AMD EPYC), summing to 2.0 min.", "r²SCAN single point, 15 runs (spin-polarised): from 11 s to 36 s (both of those: 16 atoms, 128 k-points, light settings) on 16 vCPUs (AMD EPYC), summing to 5.8 min.", "r²SCAN single point with band energies (8 atoms, 704 k-points, bands at 304 k-points, spin-polarised): 19 s on 16 vCPUs (AMD EPYC).", "Together these used 4.5 vCPU-hours."]}}